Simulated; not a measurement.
{"formula": "BaAuP", "space_group": "P6_3/mmc", "property": "surface energy and work function", "of": {"face": "(0 0 0 1)", "termination": "half a plane of AuP, with Ba at 2.26 Å beneath it as cut"}, "method": {"name": "r²SCAN+rVV10 on a slab", "program": "dft", "known_error": "In our r²SCAN tests, work functions were 0.2 eV too low on average and up to 0.7 (37 faces of 16 crystals), and five elements' mean surface energies within 21% of measurement; compounds' are untested."}, "notes": ["The surface stress is rough: in our test on one face of a metal, it went from 0.8 to 1.9 N/m with the mesh and the thickness.", "The cut leaves half of one plane on each side, and a face that ends in a whole plane can have very different values.", "The cut breaks 17.8 Ba–Au (3.40 Å), 17.8 Ba–P (3.40 Å) and 5.9 Au–P (2.55 Å) bonds per nm², for the two new faces together.", "The slab is bare and stoichiometric. A learned potential (PET-OMat) chose its cut and starting positions, from which r²SCAN+rVV10 relaxed it. A reconstruction may have been missed, and no other thickness was tried.", "The values leave out spin–orbit coupling."], "caution": "Some of these results are doubtful; see the notes after them.", "values": {"surface_energy_J_per_m2": 1.23, "work_function_eV": 4.67, "tensile_surface_stress_averaged_over_directions_N_per_m": -0.5, "outer_atoms_move_out_from_slab_middle_A": {"Au": -0.03, "P": -0.36}}, "structure": {"cell": {"a": 4.408, "c": 9.038}, "sites": [["Ba", "2a", 0, 0, 0], ["Au", "2c", "1/3", "2/3", 0.25], ["P", "2d", "1/3", "2/3", 0.75]], "relaxed_in": "r²SCAN+rVV10", "starting_structure": "a calculated one from the Materials Project", "slab": {"atoms": 24, "thickness_A": 18.1, "surface_cell": {"a": 4.41, "b": 7.64, "gamma": 90.0}}}, "ground_state": {"method": "r²SCAN+rVV10", "program": "dft", "energy_above_hull_meV_per_atom": 0, "magnetic_order": "none"}, "notes_on_the_results": {"notes": ["Those differ slightly, which adds to the error of any difference between the runs, and can by itself fail a check.", "Another cut of this face gives 1.07 J/m²."]}, "run_times": {"this_property": ["The learned potential PET-OMat, first guess at the structure, which DFT may not use (6 atoms): 9 s on 4 vCPUs (AMD EPYC).", "The learned potential PET-OMat, screening and relaxations of candidate slabs, 3 runs (at most 112 atoms): from 22 s (1 face) to 2.1 min (13 faces) on 16 vCPUs, summing to 3.1 min.", "r²SCAN+rVV10 relaxation in a fixed cell, 4 runs (cell with vacuum): from 40 s (24 atoms, 45 k-points, 7 steps) to 67 s (48 atoms, 20 k-points, 6 steps) on 16 vCPUs (AMD EPYC), summing to 3.4 min.", "r²SCAN+rVV10 single point, 5 runs: from 25 s (12 atoms, 832 k-points) to 73 s (48 atoms, 42 k-points, cell with vacuum) on 16 vCPUs (AMD EPYC), summing to 3.9 min.", "r²SCAN+rVV10 single point (6 atoms, 1,495 k-points): 81 s on 4 vCPUs (AMD EPYC).", "r²SCAN+rVV10 single point (24 atoms, 104 k-points, cell with vacuum): 1.8 min on 16 vCPUs (AMD EPYC).", "r²SCAN+rVV10 single point with band energies (48 atoms, 42 k-points, bands at 14 k-points, cell with vacuum): 87 s on 16 vCPUs (AMD EPYC).", "Together these used 3.7 vCPU-hours.", "These runs were for 4 cuts of its faces together."]}}